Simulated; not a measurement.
{"series": "Ions by the loss of CH3 from the methyl radicals CH2X, in the gas", "what_changes": "the group X", "about": "These values are gathered from the members' own records, and the series may have further members that aren't given here. A pair of members is compared in the methods that have both. The methods disagree on it if two put it in opposite orders, each by more than any stated margin, and it's otherwise too close to tell if one is within that margin. Signs are counted likewise. A percentage is null where the mean size is within the margin. Agreement between methods doesn't show that they're right.", "quantities": [{"quantity": "the threshold at 0 K of dissociative attachment, with the electron on what is lost, in eV", "methods_and_checks": ["A threshold is the least energy that an electron has to bring for the parts at rest, with no barrier or resonance calculated, and a negative one means that the step gives out energy. Single points in PySCF, in a triple-zeta basis with diffuse functions (quadruple zeta for CCSD(T)), on ωB97X-D3(BJ) structures, with a shared spin–orbit shift and, unless the value is vertical, zero-point energy. A member may never have been made. Each ion has the lowest form that any start reached. Other isomers weren't searched for, and may lie lower. Thresholds of attachment aren't checked against measurements."], "members": [{"member": "e⁻ + CH2NHMe → CH2=NH + CH3⁻", "ωB97M-V": 0.83, "PBE0-D3(BJ)": 1.12, "r²SCAN-D4": 1.03, "B2GP-PLYP-D3(BJ)": 0.87, "CCSD(T)": 0.71}, {"member": "e⁻ + CH2NMe2 → MeN=CH2 + CH3⁻", "ωB97M-V": 0.82, "PBE0-D3(BJ)": 1.08, "r²SCAN-D4": 0.98, "B2GP-PLYP-D3(BJ)": 0.85, "CCSD(T)": 0.72}, {"member": "e⁻ + CH2OMe → HCHO + CH3⁻", "ωB97M-V": 0.33, "PBE0-D3(BJ)": 0.58, "r²SCAN-D4": 0.53, "B2GP-PLYP-D3(BJ)": 0.36, "CCSD(T)": 0.24}, {"member": "e⁻ + CH2SiMe3 → CH3Si(CH2)CH3 + CH3⁻", "ωB97M-V": 2.25, "PBE0-D3(BJ)": 2.43, "r²SCAN-D4": 2.41, "B2GP-PLYP-D3(BJ)": 2.3, "CCSD(T)": 2.21}], "agreement": {"margin": 0.05, "all methods": {"on_each_member's_sign": {"agree": 4, "disagree": 0}, "on_each_pair's_order": {"agree": 5, "disagree": 0, "too_close_to_tell": 1}}, "PBE0-D3(BJ) against ωB97M-V": {"on_each_member's_sign": {"agree": 4, "disagree": 0}, "on_each_pair's_order": {"agree": 5, "disagree": 0, "too_close_to_tell": 1}, "mean_difference": 0.245, "mean_absolute_difference_as_percent_of_the_mean_size": 23.2, "mean_absolute_difference_in_changes_between_members_as_percent_of_their_mean_size": 5.9}, "r²SCAN-D4 against ωB97M-V": {"on_each_member's_sign": {"agree": 4, "disagree": 0}, "on_each_pair's_order": {"agree": 5, "disagree": 0, "too_close_to_tell": 1}, "mean_difference": 0.18, "mean_absolute_difference_as_percent_of_the_mean_size": 17.0, "mean_absolute_difference_in_changes_between_members_as_percent_of_their_mean_size": 2.8}, "B2GP-PLYP-D3(BJ) against ωB97M-V": {"on_each_member's_sign": {"agree": 4, "disagree": 0}, "on_each_pair's_order": {"agree": 5, "disagree": 0, "too_close_to_tell": 1}, "mean_difference": 0.0375, "mean_absolute_difference_as_percent_of_the_mean_size": 3.5, "mean_absolute_difference_in_changes_between_members_as_percent_of_their_mean_size": 1.2}, "CCSD(T) against ωB97M-V": {"on_each_member's_sign": {"agree": 4, "disagree": 0}, "on_each_pair's_order": {"agree": 5, "disagree": 0, "too_close_to_tell": 1}, "mean_difference": -0.0875, "mean_absolute_difference_as_percent_of_the_mean_size": 8.3, "mean_absolute_difference_in_changes_between_members_as_percent_of_their_mean_size": 4.3}}}, {"quantity": "the threshold at 0 K of dissociative ionisation, in eV", "methods_and_checks": ["A threshold is the least energy that an electron has to bring for the parts at rest, with no barrier or resonance calculated, and a negative one means that the step gives out energy. Single points in PySCF, in a triple-zeta basis with diffuse functions (quadruple zeta for CCSD(T)), on ωB97X-D3(BJ) structures, with a shared spin–orbit shift and, unless the value is vertical, zero-point energy. A member may never have been made. Each ion has the lowest form that any start reached. Other isomers weren't searched for, and may lie lower. The check that follows covers only the members that are marked as within it. On 16 measured thresholds of dissociative ionisation (of halomethanes, three hydrides and three carbonyls), ωB97M-V is off by a mean of 0.25 eV (2.1%), which passes the limit of 3% that was set beforehand, as do its trends."], "members": [{"member": "e⁻ + CH2NHMe → CH2=NH⁺ + CH3 + 2 e⁻", "ωB97M-V": 10.7, "PBE0-D3(BJ)": 10.75, "r²SCAN-D4": 10.51, "B2GP-PLYP-D3(BJ)": 10.65, "CCSD(T)": 10.67}, {"member": "e⁻ + CH2NMe2 → MeN=CH2⁺ + CH3 + 2 e⁻", "ωB97M-V": 9.86, "PBE0-D3(BJ)": 9.83, "r²SCAN-D4": 9.58, "B2GP-PLYP-D3(BJ)": 9.8, "CCSD(T)": 9.87}, {"member": "e⁻ + CH2OMe → HCHO⁺ + CH3 + 2 e⁻", "ωB97M-V": 11.13, "PBE0-D3(BJ)": 11.18, "r²SCAN-D4": 10.99, "B2GP-PLYP-D3(BJ)": 11.15, "CCSD(T)": 11.14}, {"member": "e⁻ + CH2SiMe3 → CH3Si(CH2)CH3⁺ + CH3 + 2 e⁻", "ωB97M-V": 9.94, "PBE0-D3(BJ)": 9.92, "r²SCAN-D4": 9.83, "B2GP-PLYP-D3(BJ)": 9.88, "CCSD(T)": 10.08}], "agreement": {"margin": 0.05, "all methods": {"on_each_member's_sign": {"agree": 4, "disagree": 0}, "on_each_pair's_order": {"agree": 6, "disagree": 0}}, "PBE0-D3(BJ) against ωB97M-V": {"on_each_member's_sign": {"agree": 4, "disagree": 0}, "on_each_pair's_order": {"agree": 6, "disagree": 0}, "mean_difference": 0.0125, "mean_absolute_difference_as_percent_of_the_mean_size": 0.4, "mean_absolute_difference_in_changes_between_members_as_percent_of_their_mean_size": 6.8}, "r²SCAN-D4 against ωB97M-V": {"on_each_member's_sign": {"agree": 4, "disagree": 0}, "on_each_pair's_order": {"agree": 6, "disagree": 0}, "mean_difference": -0.18, "mean_absolute_difference_as_percent_of_the_mean_size": 1.7, "mean_absolute_difference_in_changes_between_members_as_percent_of_their_mean_size": 12.3}, "B2GP-PLYP-D3(BJ) against ωB97M-V": {"on_each_member's_sign": {"agree": 4, "disagree": 0}, "on_each_pair's_order": {"agree": 6, "disagree": 0}, "mean_difference": -0.0375, "mean_absolute_difference_as_percent_of_the_mean_size": 0.5, "mean_absolute_difference_in_changes_between_members_as_percent_of_their_mean_size": 5.5}, "CCSD(T) against ωB97M-V": {"on_each_member's_sign": {"agree": 4, "disagree": 0}, "on_each_pair's_order": {"agree": 6, "disagree": 0}, "mean_difference": 0.0325, "mean_absolute_difference_as_percent_of_the_mean_size": 0.5, "mean_absolute_difference_in_changes_between_members_as_percent_of_their_mean_size": 11.2}}}]}